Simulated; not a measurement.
{"formula": "Ba2ScSbO6", "space_group": "Fm-3m", "property": "phonon spectrum", "method": {"name": "harmonic phonons by finite displacements in r²SCAN", "program": "The DFT code for the forces and phonopy 4.13 for the interpolation, with our own scripts for the force constants and sums", "known_error": "In our tests of r²SCAN on insulators without moments, the highest optical frequency at Γ, without any longitudinal shift, was typically 1.3% from the measured one (91 crystals) and the entropy at 298 K 1.2% (62), with nine in ten within about 6 and 4%, but one soft polar mode was 30% too low."}, "notes": ["The force constants are from frozen waves at 8 distinct wavevectors, on a superlattice that is at least 23 Å across.", "The LO–TO splitting is from Born charges and ε∞ found by perturbation theory with r²SCAN.", "The sums over the modes are given whether or not the crystal survives to each temperature, and leave out anharmonicity and thermal expansion.", "An instability between the calculated wavevectors could be missed, as could a weak one to a uniform strain.", "The Debye temperature is that of a Debye spectrum with the same mean frequency, and can lie far from the usual one, which rests on the sound waves.", "The dispersion's lines are in the reciprocal axes of the conventional cell, and run from Γ up to the wave that doubles the primitive cell. At ζ = 0 the longitudinal modes have their shift for that direction.", "The values leave out spin–orbit coupling.", "The remaining notes are on the crystal's structure and ground state.", "The gap in r²SCAN is typically 20 to 30% too narrow, by our tests."], "structure": {"cell": {"a": 8.221}, "sites": [["Ba", "8c", 0.25, 0.25, 0.25], ["Sc", "4a", 0, 0, 0], ["Sb", "4b", 0.5, 0.5, 0.5], ["O", "24e", 0.257, 0, 0]], "relaxed_in": "r²SCAN", "starting_structure": "a calculated one from the Materials Cloud three-dimensional crystals database, as copied in the data set Massive Atomic Diversity"}, "values": {"has_imaginary_modes": false, "highest_frequency_cm-1": 748, "optical_frequencies_at_gamma_cm-1": [120, 120, 120, 128, 128, 128, 141, 141, 141, 267, 267, 267, 274, 274, 274, 343, 343, 343, 387, 387, 387, 512, 512, 584, 584, 584, 748], "frequencies_at_zone_boundary_cm-1": {"L": [96, 96, 98, 98, 107, 112, 167, 167, 188, 192, 192, 208, 237, 283, 286, 286, 302, 302, 343, 343, 363, 363, 439, 443, 514, 514, 582, 582, 724, 739], "X": [96, 98, 98, 104, 104, 146, 147, 147, 156, 184, 242, 248, 248, 261, 261, 291, 291, 299, 340, 340, 385, 385, 434, 478, 517, 574, 580, 580, 685, 727]}, "dispersion_cm-1": {"(ζ, 0, 0)": {"ζ = 0": [0, 0, 0, 120, 120, 120, 128, 128, 128, 141, 141, 162, 267, 267, 267, 274, 274, 337, 343, 343, 387, 387, 387, 444, 512, 512, 584, 584, 704, 748], "ζ = 1/2": [71, 71, 109, 110, 112, 112, 143, 144, 144, 186, 186, 193, 274, 274, 278, 280, 280, 284, 344, 344, 385, 385, 412, 458, 515, 536, 582, 582, 698, 742], "ζ = 1": [96, 98, 98, 104, 104, 146, 147, 147, 156, 184, 242, 248, 248, 261, 261, 291, 291, 299, 340, 340, 385, 385, 434, 478, 517, 574, 580, 580, 685, 727]}, "(ζ, ζ, 0)": {"ζ = 0": [0, 0, 0, 120, 120, 120, 128, 128, 128, 141, 141, 162, 267, 267, 267, 274, 274, 337, 343, 343, 387, 387, 387, 444, 512, 512, 584, 584, 704, 748], "ζ = 1/2": [84, 88, 100, 110, 111, 120, 156, 168, 188, 191, 193, 195, 251, 276, 277, 289, 290, 321, 334, 344, 366, 370, 437, 453, 514, 532, 580, 582, 714, 736], "ζ = 1": [96, 98, 98, 104, 104, 146, 147, 147, 156, 184, 242, 248, 248, 261, 261, 291, 291, 299, 340, 340, 385, 385, 434, 478, 517, 574, 580, 580, 685, 727]}, "(ζ, ζ, ζ)": {"ζ = 0": [0, 0, 0, 120, 120, 120, 128, 128, 128, 141, 141, 162, 267, 267, 267, 274, 274, 337, 343, 343, 387, 387, 387, 444, 512, 512, 584, 584, 704, 748], "ζ = 1/4": [62, 62, 102, 111, 115, 115, 153, 153, 155, 164, 164, 164, 256, 277, 277, 292, 292, 317, 334, 334, 381, 381, 409, 448, 513, 513, 583, 583, 712, 745], "ζ = 1/2": [96, 96, 98, 98, 107, 112, 167, 167, 188, 192, 192, 208, 237, 283, 286, 286, 302, 302, 343, 343, 363, 363, 439, 443, 514, 514, 582, 582, 724, 739]}}, "density_of_states": {"bin_width_cm-1": 40, "percent_of_modes": [0, 2, 17, 5, 12, 3, 10, 10, 8, 6, 2, 5, 4, 2, 7, 0, 0, 3, 4]}, "mean_frequency_cm-1": 312, "mean_frequency_by_element_cm-1": {"Ba": 112, "Sc": 281, "Sb": 247, "O": 394}, "debye_temperature_of_the_mean_frequency_K": 598, "widest_gap_cm-1": 101, "branch_groups": [{"branches": 24, "range_cm-1": [0, 478], "kinetic_energy_percent": {"O": 51, "Ba": 25, "Sc": 12, "Sb": 12}}, {"branches": 4, "range_cm-1": [512, 584], "kinetic_energy_percent": {"O": 97}}, {"branches": 2, "range_cm-1": [685, 748], "kinetic_energy_percent": {"O": 96}}], "zero_point_energy_meV_per_atom": 58.0, "vibrational_free_energy_meV_per_atom": {"50 K": 58, "100 K": 56, "200 K": 45, "298 K": 26, "600 K": -69, "1000 K": -253}, "vibrational_entropy_J_per_K_mol_atoms": {"50 K": 1.4, "100 K": 5.7, "200 K": 14.7, "298 K": 22.1, "600 K": 37.6, "1000 K": 49.9}, "isochoric_heat_capacity_J_per_K_mol_atoms": {"50 K": 3.5, "100 K": 9.3, "200 K": 16.7, "298 K": 20.2, "600 K": 23.5, "1000 K": 24.4}, "isochoric_specific_heat_at_298_K_J_per_g_K": 0.375, "mean_on_site_force_constant_N_per_m": {"Ba": 117, "Sc": 230, "Sb": 565, "O": 175}, "rms_displacement_along_one_axis_at_298_K_Å": {"Ba": 0.073, "Sc": 0.06, "Sb": 0.048, "O": 0.081}, "rms_displacement_along_one_axis_at_0_K_Å": {"Ba": 0.034, "Sc": 0.039, "Sb": 0.027, "O": 0.058}}, "ground_state": {"method": "r²SCAN", "program": "dft", "energy_above_hull_meV_per_atom": 0, "magnetic_order": "none"}, "notes_on_the_results": {"notes": ["The optical frequencies at Γ are without the shift of the longitudinal modes, which takes none above the highest.", "The zone's boundary is listed only where a wave doubles the cell. The softest mode there has 83% of its kinetic energy on Ba and 12% on Sb, and moves the atoms mostly across the wavevector. Ba moves furthest."]}, "run_times": {"this_property": ["r²SCAN single point, 14 runs: from 6 s (10 atoms, 4×4×4 k-mesh) to 41 s (40 atoms, 16 k-points) on 4 vCPUs, summing to 3.5 min.", "r²SCAN single point, 24 runs (40 atoms, 16 k-points): 11 s to 1.9 min each on 16 vCPUs, summing to 9.2 min.", "r²SCAN DFPT permittivity and Born charges with their ground state (10 atoms, 4×4×4 k-mesh, further k-points of its own for the field's response): 12 s on 4 vCPUs (Intel Xeon 6975P-C).", "phonopy, phonon spectrum and thermal properties from given force constants (10 atoms): 3 s on 4 vCPUs (Intel Xeon).", "phonopy, phonon density of states from given force constants (10 atoms): 3 s on 4 vCPUs (Intel Xeon).", "phonopy, phonon dispersion from given force constants (10 atoms): 3 s on 4 vCPUs (AMD EPYC).", "Together these used 2.7 vCPU-hours."]}}